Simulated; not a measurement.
{"formula": "Rb2K5Au3O2", "space_group": "I4/mmm", "property": "band gap", "method": {"name": "HSE06, without phonons or spin–orbit coupling, but for the values that name the coupling", "program": "dft", "known_error": "In our tests on 150 semiconductors to which it gave 1 to 4 eV, HSE06 missed the measured gap by 0.3 eV on average, and was up to about 1 eV too narrow in ionic ones."}, "notes": ["The change that spin–orbit coupling makes to the gap is from HSE06 made self-consistent with it.", "In our tests on 16 gaps under 4 eV, HSE06 with the coupling was 0.2 eV narrower than measured on average, and it can be 1 eV narrower in an ionic crystal.", "Coordinates of k are in the reciprocal axes of the conventional cell."], "structure": {"cell": {"a": 5.225, "c": 27.674}, "sites": [["Rb", "4e", 0, 0, 0.1919], ["K", "2a", 0, 0, 0], ["K", "8g", 0, 0.5, 0.0934], ["Au", "2b", 0, 0, 0.5], ["Au", "4e", 0, 0, 0.3205], ["O", "4e", 0, 0, 0.095]], "relaxed_in": "r²SCAN", "starting_structure": "a calculated one from the Alexandria database"}, "values": {"band_gap_eV": 1.53, "gap_type": "indirect", "valence_top_at": "zone-boundary point k = (0, 0, 1)", "conduction_bottom_at": "zone-boundary point k = (0.5, 0, 0.5)", "least_direct_gap_eV": 1.6, "least_direct_gap_at": "zone-boundary point k = (0.5, 0, 0.5)", "band_gap_with_spin_orbit_eV": 1.47, "least_direct_gap_with_spin_orbit_eV": 1.55}, "ground_state": {"method": "r²SCAN", "program": "dft", "energy_above_hull_meV_per_atom": 15, "band_gap_eV": 0.79, "band_gap_with_spin_orbit_eV": 0.73, "magnetic_order": "none"}, "run_times": {"this_property": ["HSE06 single point with band energies, 2 runs (12 atoms): 27 s (25 k-points, bands at 2 k-points) and 32 s (49 k-points, bands at 4 k-points) on 16 vCPUs (Intel Xeon).", "HSE06+SOC single point with band energies (12 atoms, 25 k-points, bands at 2 k-points): 75 s on 32 vCPUs (Intel Xeon).", "Together these used 56 vCPU-minutes."]}}